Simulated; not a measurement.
{"formula": "LiPbTiF6", "space_group": "Cc", "property": "band gap", "method": {"name": "HSE06, without phonons or spin–orbit coupling, but for the values that name the coupling", "program": "dft", "known_error": "In our tests on 44 magnetic insulators of 3d metals, HSE06 missed the measured gap, mostly an edge of absorption, by 0.7 eV on average, and was usually too wide."}, "notes": ["The least direct gap is taken within one spin.", "HSE06's band edges were sought on its k-mesh, at points where the ground state's bands lie at or near their edges, and where its own levels pointed to a narrower gap. So a place that symmetry doesn't fix is usually taken from those bands, and is only rough.", "Excitations within a partly filled d shell can absorb light far below this gap.", "That is with the moments along c, and is only an estimate, since a magnet's band edges may be other states in the two methods.", "Coordinates of k are in the reciprocal axes of the conventional cell.", "The remaining notes are on the crystal's structure and ground state.", "r²SCAN+U can choose the wrong magnetic order, or give one to a crystal that really has none.", "A U can give moments to a compound with one d electron that really has none, as it does the metal SrVO₃, and VO₂, whose ions really pair.", "With a U, an order of the d orbitals can distort a crystal far more than it really does."], "caution": "The crystal's structure or ground state is in some doubt; see the notes after the results.", "values": {"band_gap_eV": 3.29, "gap_type": "indirect, but nearly direct", "valence_top_at": "near k = (0.46, 0, 0.08)", "conduction_bottom_at": "zone-boundary point k = (0.5, 0.5, 0)", "least_direct_gap_eV": 3.3, "least_direct_gap_at": "zone-boundary point k = (0.5, 0.5, 0)", "band_gap_with_spin_orbit_eV": 3.17, "sizes_of_the_largest_moments_within_atomic_spheres_μB": {"Ti": 0.71}}, "structure": {"cell": {"a": 5.301, "b": 9.093, "c": 10.542, "beta": 90.27}, "sites": [["Li", "4a", 0, 0.1708, 0], ["Pb", "4a", 0.0121, 0.4985, 0.7498], ["Ti", "4a", 0.006, 0.1657, 0.4998], ["F", "4a", 0.1339, 0.0044, 0.6003], ["F", "4a", 0.1863, 0.314, 0.6074], ["F", "4a", 0.1907, 0.319, 0.1044], ["F", "4a", 0.3177, 0.1813, 0.3952], ["F", "4a", 0.3301, 0.19, 0.8984], ["F", "4a", 0.3702, 0.499, 0.393]], "relaxed_in": "r²SCAN+U (U = 1.4 eV on Ti)", "starting_structure": "a calculated one from the Alexandria database"}, "ground_state": {"method": "r²SCAN+U", "program": "dft", "energy_above_hull_meV_per_atom": 9, "band_gap_eV": 2.03, "band_gap_with_spin_orbit_eV": 1.91, "magnetic_order": "ferromagnetic", "kind_of_order_is_decided_in_this_method": false}, "notes_on_the_results": {"notes": ["Both edges belong to the majority spin.", "The gap with spin–orbit coupling is HSE06's, less the 0.12 eV that the coupling takes from the gap in r²SCAN+U on this structure.", "The remaining notes are on the crystal's structure and ground state.", "The crystal's relaxation began in space group P-31c with 18 atoms in the primitive cell, and didn't keep that symmetry.", "The magnetic order is undecided, since the lowest states are too close to rank with confidence."]}, "run_times": {"this_property": ["HSE06 single point with band energies (18 atoms, 30 k-points, bands at 7 k-points, spin-polarised): 1.7 min on 16 vCPUs (Intel Xeon)."]}}